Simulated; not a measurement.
{"material": "PdSi on 4H-SiC(000-1)", "family": "contacts to silicon carbide", "design": {"semiconductor": "4H-SiC", "face": "(000-1)", "contact": "PdSi"}, "name": "PdSi on 4H-SiC(000-1)", "semiconductor": "4H-SiC", "semiconductor_face": "(000-1)", "contact": "PdSi", "contact_structure": "MnP type", "contact_space_group": "Pnma", "spin": "none, so any magnetic order is left out", "terminating_element": null, "segregated_element": null, "method": "Periodic cells of alternating semiconductor and contact, each with two interfaces and its own orientation of the contact, which takes the strain. The learned potential PET-MAD chose each cell's endings and arrangement. Our DFT code then relaxed all but the semiconductor's middle in r²SCAN (PAW, 480 eV). A barrier joins r²SCAN's Fermi level to the bulk's HSE06 band edges through the electrostatic potential in that middle, with spin–orbit coupling in the valence edge. It is the named face's, and the interface energy is the mean of that face's and the opposite one's. The interface energy is against the bulk semiconductor and the strained contact, whose strain energy is the learned potential's, at the chemical potentials given, which are in the middle of any range that is left free, and against the pure element for any added atoms. That with no reservoir has each cell at the potentials that favour it least, of those that the two crystals allow. A relaxation has settled once its forces are under 0.12 eV/Å and the next step promises under 0.03 eV, or once they are under 0.35 eV/Å and two steps have gained under 0.03 eV.", "check_against_measurements": {"summary": "This method failed its comparison with measurements on such contacts. Against 8 published barriers of cleanly laid or reacted contacts on bare 6H-SiC, it was 0.39 eV off (root mean square), and 0.18 eV too high on average. Seven more, on oxygen-covered 3C-SiC, were 0.71 eV too low. Over all 15, the difference between two contacts was 0.51 eV off, which is worse than the 0.41 eV of predicting none, and had the right sign in only 12 of 23 pairs that differ by 0.2 eV or more. Most compounds, and interface energies, are unchecked. The calculated gaps are 0.11 to 0.14 eV under the measured ones in Hara's thesis (Kyoto University). So these values are this method's, and aren't known to be a real contact's.", "properties": {}}, "notes": ["on this polar face the barrier is rough, as the potential's slope in the semiconductor's middle is followed in a straight line to the face", "every interface is clean and at 0 K; the search lets the outer 3 to 4 Å of each crystal mix, which for a reactive metal can take up most or all of the contact, as that may be only 11 Å thick", "the search is short and can miss the lowest arrangement, and the barriers have no image lowering or band bending", "the k-mesh is shifted to leave out the zone's centre, so states at a band's very edge aren't sampled; a negative barrier means that the Fermi level lies in the band, and its size is rough", "VASP supplied the band edges' small steps from the k-mesh to the true extrema, and the spin–orbit shift", "the search could add or remove outer atoms, so the element that meets the contact needn't be the one that usually ends this face"], "electron_barrier_eV": 1.81, "hole_barrier_eV": 1.32, "hse06_band_gap_eV": 3.14, "interface_energy_J_per_m2": 1.54, "interface_energy_with_no_reservoir_J_per_m2": 1.56, "values_are": "means over the cells", "cells_without_a_result": 0, "barrier_standard_error_eV": 0.52, "barrier_standard_error_is": "from these cells' scatter", "chemical_potentials_against_the_elements_eV": {"Si": -0.36, "C": -0.36, "Pd": -0.67}, "cells": [{"contact_face": "(010)", "contact_strains_percent": [0.4, -4.5], "area_angstrom2": 32.8, "formula": "C36Pd16Si52", "electron_barrier_eV": 2.33, "hole_barrier_eV": 0.8, "interface_energy_J_per_m2": 1.31, "rough_electron_barrier_at_the_opposite_face_eV": 1.63, "k_mesh": [6, 4, 1], "largest_force_eV_per_angstrom": 0.079, "relaxation_settled": true, "thickest_mixed_layer_angstrom": 0.0, "contact_atoms": 32, "contact_atoms_over_3.6_angstrom_from_the_semiconductors": 24, "structure_from_the_learned_potential": {"lattice_angstrom": [[4.614, 2.664, 0.0], [-3.076, 5.327, 0.0], [-0.159, 1.668, 37.154]], "species": ["Si", "Si", "Pd", "Pd", "Pd", "Pd", "Si", "Si", "Si", "Si", "Si", "Si", "C", "C", "C", "C", "Si", "Si", "Si", "Si", "C", "C", "C", "C", "Si", "Si", "Si", "Si", "C", "C", "C", "C", "Si", "Si", "Si", "Si", "C", "C", "C", "C", "Si", "Si", "Si", "Si", "C", "C", "C", "C", "Si", "Si", "Si", "Si", "C", "C", "C", "C", "Si", "Si", "Si", "Si", "C", "C", "C", "C", "Si", "Si", "Si", "Si", "C", "C", "C", "C", "Si", "Si", "Si", "Si", "C", "C", "C", "C", "Si", "Si", "Pd", "Pd", "Pd", "Pd", "Si", "Si", "Pd", "Si", "Si", "Pd", "Pd", "Si", "Pd", "Si", "Pd", "Si", "Si", "Pd", "Pd", "Si", "Pd", "Si"], "cartesian_positions_angstrom": [[-1.32, 4.991, -14.392], [2.122, 4.359, -14.394], [-0.115, 1.235, -14.425], [2.547, 1.953, -14.425], [-1.412, 3.165, -12.815], [0.492, 5.193, -12.814], [0.958, 2.783, -12.688], [1.346, 7.437, -12.688], [-1.53, 2.705, -10.416], [0.036, 5.318, -10.416], [1.522, 2.661, -10.397], [1.524, 7.984, -10.397], [3.067, 3.57, -9.807], [-1.53, 6.203, -9.807], [1.543, 6.224, -9.73], [0.008, 3.556, -9.729], [3.071, 3.56, -7.889], [-1.535, 6.211, -7.889], [1.54, 6.218, -7.858], [0.002, 3.557, -7.858], [3.069, 1.782, -7.262], [-0.0, 1.771, -7.263], [-1.536, 4.446, -7.244], [1.543, 4.443, -7.243], [-0.003, 7.107, -5.359], [0.0, 1.774, -5.36], [1.54, 4.441, -5.351], [-1.537, 4.444, -5.351], [1.536, 6.218, -4.724], [1.538, 0.891, -4.722], [3.077, 3.553, -4.722], [0.0, 3.551, -4.724], [1.538, 6.215, -2.832], [1.538, 0.888, -2.832], [3.076, 3.552, -2.832], [0.0, 3.552, -2.832], [3.076, 5.327, -2.209], [0.0, 5.327, -2.209], [0.0, 0.0, -2.209], [1.538, 2.664, -2.209], [3.076, 5.327, -0.315], [0.0, 5.327, -0.315], [0.0, 0.0, -0.315], [1.538, 2.664, -0.315], [1.538, 6.215, 0.315], [1.538, 0.888, 0.315], [3.076, 3.552, 0.315], [0.0, 3.552, 0.315], [1.538, 6.215, 2.203], [1.538, 0.888, 2.203], [3.076, 3.552, 2.203], [0.0, 3.552, 2.203], [0.0, 7.103, 2.826], [0.0, 1.776, 2.826], [1.538, 4.44, 2.826], [-1.538, 4.44, 2.826], [-0.001, 7.103, 4.726], [0.002, 1.776, 4.728], [1.539, 4.44, 4.728], [-1.54, 4.439, 4.726], [1.533, 6.216, 5.356], [1.538, 0.883, 5.356], [3.08, 3.549, 5.351], [-0.001, 3.556, 5.351], [3.078, 3.544, 7.251], [1.534, 6.216, 7.256], [-1.536, 6.208, 7.256], [-0.003, 3.553, 7.251], [3.067, 5.324, 7.837], [1.534, 2.654, 7.838], [0.002, 5.331, 7.893], [-3.068, 5.323, 7.893], [-1.519, 2.642, 9.743], [1.532, 2.684, 9.743], [0.007, 5.305, 9.827], [4.601, 2.674, 9.826], [-0.012, 3.535, 10.318], [3.058, 3.543, 10.32], [1.557, 6.216, 10.416], [1.551, 0.898, 10.416], [2.0, 6.041, 12.236], [1.624, 1.366, 12.236], [-0.215, 2.977, 12.451], [2.477, 3.643, 12.454], [-1.553, 4.909, 13.958], [0.406, 6.842, 13.959], [-0.336, 1.162, 13.985], [0.844, 4.441, 13.986], [2.39, 3.579, 15.713], [1.63, 1.291, 15.743], [1.943, 6.081, 15.744], [-0.311, 2.929, 15.718], [-1.515, 4.892, 17.5], [-0.382, 1.18, 17.465], [0.41, 6.881, 17.502], [0.841, 4.394, 17.464], [2.385, 3.589, 19.226], [1.639, 1.299, 19.264], [1.954, 6.082, 19.264], [-0.304, 2.919, 19.226], [-1.512, 4.884, 21.024], [-0.377, 1.185, 20.978], [0.407, 6.887, 21.026], [0.848, 4.395, 20.979]]}, "structure_relaxed_in_r2scan": {"lattice_angstrom": [[4.614, 2.664, 0.0], [-3.076, 5.327, 0.0], [-0.109, 1.701, 37.214]], "species": ["Si", "Si", "Pd", "Pd", "Pd", "Pd", "Si", "Si", "Si", "Si", "Si", "Si", "C", "C", "C", "C", "Si", "Si", "Si", "Si", "C", "C", "C", "C", "Si", "Si", "Si", "Si", "C", "C", "C", "C", "Si", "Si", "Si", "Si", "C", "C", "C", "C", "Si", "Si", "Si", "Si", "C", "C", "C", "C", "Si", "Si", "Si", "Si", "C", "C", "C", "C", "Si", "Si", "Si", "Si", "C", "C", "C", "C", "Si", "Si", "Si", "Si", "C", "C", "C", "C", "Si", "Si", "Si", "Si", "C", "C", "C", "C", "Si", "Si", "Pd", "Pd", "Pd", "Pd", "Si", "Si", "Pd", "Si", "Si", "Pd", "Pd", "Si", "Pd", "Si", "Pd", "Si", "Si", "Pd", "Pd", "Si", "Pd", "Si"], "cartesian_positions_angstrom": [[-1.332, 4.985, -14.379], [2.111, 4.35, -14.38], [-0.124, 1.204, -14.408], [2.516, 1.959, -14.407], [-1.42, 3.153, -12.827], [0.48, 5.19, -12.827], [0.933, 2.771, -12.667], [1.326, 7.418, -12.667], [-1.525, 2.702, -10.414], [0.037, 5.323, -10.414], [1.524, 2.664, -10.393], [1.529, 7.983, -10.393], [3.072, 3.571, -9.807], [-1.525, 6.206, -9.807], [1.548, 6.222, -9.736], [0.009, 3.56, -9.736], [3.074, 3.562, -7.889], [-1.53, 6.212, -7.888], [1.544, 6.218, -7.86], [0.004, 3.558, -7.859], [3.074, 1.783, -7.262], [0.003, 1.773, -7.264], [-1.535, 4.445, -7.244], [1.543, 4.443, -7.243], [-0.002, 7.107, -5.357], [0.002, 1.774, -5.358], [1.541, 4.44, -5.348], [-1.536, 4.443, -5.349], [1.538, 6.218, -4.726], [1.54, 0.891, -4.725], [3.079, 3.553, -4.725], [0.002, 3.551, -4.726], [1.538, 6.215, -2.832], [1.538, 0.888, -2.832], [3.076, 3.552, -2.832], [0.0, 3.552, -2.832], [3.076, 5.327, -2.209], [0.0, 5.327, -2.209], [0.0, 0.0, -2.209], [1.538, 2.664, -2.209], [3.076, 5.327, -0.315], [0.0, 5.327, -0.315], [0.0, 0.0, -0.315], [1.538, 2.664, -0.315], [1.538, 6.215, 0.315], [1.538, 0.888, 0.315], [3.076, 3.552, 0.315], [0.0, 3.552, 0.315], [1.538, 6.215, 2.203], [1.538, 0.888, 2.203], [3.076, 3.552, 2.203], [0.0, 3.552, 2.203], [0.0, 7.103, 2.826], [0.0, 1.776, 2.826], [1.538, 4.44, 2.826], [-1.538, 4.44, 2.826], [-0.0, 7.101, 4.721], [0.002, 1.775, 4.723], [1.539, 4.44, 4.723], [-1.539, 4.439, 4.721], [1.536, 6.217, 5.353], [1.54, 0.884, 5.353], [3.08, 3.549, 5.348], [0.001, 3.556, 5.348], [3.082, 3.546, 7.237], [1.536, 6.219, 7.245], [-1.534, 6.209, 7.245], [0.0, 3.557, 7.238], [3.073, 5.328, 7.834], [1.539, 2.658, 7.834], [0.006, 5.332, 7.889], [-3.067, 5.327, 7.889], [-1.518, 2.652, 9.722], [1.54, 2.683, 9.722], [0.011, 5.313, 9.807], [4.609, 2.676, 9.808], [-0.004, 3.533, 10.318], [3.06, 3.553, 10.318], [1.563, 6.218, 10.409], [1.556, 0.904, 10.409], [1.995, 6.034, 12.21], [1.614, 1.368, 12.21], [-0.237, 2.974, 12.446], [2.462, 3.628, 12.446], [-1.58, 4.922, 13.951], [0.402, 6.817, 13.951], [-0.362, 1.146, 13.968], [0.816, 4.431, 13.969], [2.381, 3.599, 15.716], [1.66, 1.288, 15.739], [1.952, 6.111, 15.738], [-0.3, 2.917, 15.715], [-1.531, 4.917, 17.52], [-0.419, 1.184, 17.475], [0.424, 6.86, 17.519], [0.823, 4.362, 17.476], [2.375, 3.612, 19.248], [1.687, 1.299, 19.308], [1.975, 6.126, 19.307], [-0.291, 2.902, 19.248], [-1.514, 4.909, 21.089], [-0.4, 1.2, 21.03], [0.426, 6.877, 21.089], [0.847, 4.368, 21.03]]}}, {"contact_face": "(100)", "contact_strains_percent": [2.9, 0.4], "area_angstrom2": 65.5, "formula": "C64Pd38Si101", "electron_barrier_eV": 1.29, "hole_barrier_eV": 1.84, "interface_energy_J_per_m2": 1.76, "rough_electron_barrier_at_the_opposite_face_eV": 1.6, "k_mesh": [4, 4, 1], "largest_force_eV_per_angstrom": 0.108, "relaxation_settled": true, "thickest_mixed_layer_angstrom": 0.0, "contact_atoms": 67, "contact_atoms_over_3.6_angstrom_from_the_semiconductors": 47, "structure_from_the_learned_potential": {"lattice_angstrom": [[6.152, 0.0, 0.0], [0.0, 10.655, 0.0], [-1.207, -3.148, 37.703]], "species": ["Pd", "Pd", "Pd", "Pd", "Pd", "Pd", "Si", "Si", "Si", "Si", "Si", "Si", "Pd", "Pd", "Pd", "Pd", "Pd", "Pd", "Pd", "Pd", "Si", "Si", "Si", "Si", "Si", "Si", "Si", "Si", "C", "C", "C", "C", "C", "C", "C", "C", "Si", "Si", "Si", "Si", "Si", "Si", "Si", "Si", "C", "C", "C", "C", "C", "C", "C", "C", "Si", "Si", "Si", "Si", "Si", "Si", "Si", "Si", "C", "C", "C", "C", "C", "C", "C", "C", "Si", "Si", "Si", "Si", "Si", "Si", "Si", "Si", "C", "C", "C", "C", "C", "C", "C", "C", "Si", "Si", "Si", "Si", "Si", "Si", "Si", "Si", "C", "C", "C", "C", "C", "C", "C", "C", "Si", "Si", "Si", "Si", "Si", "Si", "Si", "Si", "C", "C", "C", "C", "C", "C", "C", "C", "Si", "Si", "Si", "Si", "Si", "Si", "Si", "Si", "C", "C", "C", "C", "C", "C", "C", "C", "Si", "Si", "Si", "Si", "Si", "Si", "Si", "Si", "C", "C", "C", "C", "C", "C", "C", "C", "Si", "Si", "Si", "Si", "Si", "Si", "Si", "Si", "Pd", "Pd", "Pd", "Pd", "Pd", "Pd", "Si", "Si", "Si", "Si", "Si", "Pd", "Pd", "Pd", "Pd", "Pd", "Pd", "Si", "Si", "Si", "Si", "Si", "Si", "Pd", "Pd", "Pd", "Pd", "Pd", "Pd", "Si", "Si", "Si", "Si", "Si", "Si", "Pd", "Pd", "Pd", "Pd", "Pd", "Pd", "Si", "Si", "Si", "Si", "Si", "Si"], "cartesian_positions_angstrom": [[2.354, 2.963, -15.426], [2.402, 10.022, -15.359], [4.68, 1.164, -15.367], [2.313, 6.498, -15.3], [4.75, 4.736, -15.289], [4.763, 8.238, -15.282], [0.87, 1.14, -14.498], [0.918, 4.667, -14.294], [0.965, 8.344, -14.299], [3.868, 2.776, -13.491], [3.866, 10.28, -13.388], [4.688, 6.544, -13.326], [2.971, 5.059, -12.82], [1.632, 2.669, -12.757], [2.903, 8.039, -12.742], [5.435, 1.213, -12.61], [1.675, 10.473, -12.556], [5.483, 4.172, -12.518], [5.512, 8.818, -12.539], [0.753, 6.474, -12.466], [0.032, 10.649, -10.462], [3.08, 5.298, -10.439], [1.554, 7.968, -10.444], [4.674, 2.689, -10.441], [2.986, 10.652, -10.418], [4.589, 8.021, -10.393], [1.557, 2.664, -10.383], [-0.009, 5.334, -10.38], [4.588, 0.873, -9.863], [4.596, 6.233, -9.796], [3.115, 3.535, -9.783], [0.018, 8.875, -9.78], [1.556, 6.2, -9.763], [3.06, 8.892, -9.752], [0.03, 3.558, -9.725], [1.511, 0.907, -9.714], [4.604, 0.888, -7.909], [4.609, 6.224, -7.886], [3.093, 3.549, -7.88], [0.007, 8.88, -7.877], [1.545, 6.214, -7.864], [3.068, 8.886, -7.862], [0.007, 3.555, -7.848], [1.528, 0.892, -7.847], [4.615, 9.771, -7.269], [0.0, 7.103, -7.262], [3.078, 1.776, -7.257], [4.618, 4.45, -7.253], [1.553, 4.437, -7.25], [3.077, 7.108, -7.25], [6.133, 1.775, -7.251], [1.534, 9.77, -7.24], [3.078, 7.106, -5.351], [4.615, 9.771, -5.36], [3.079, 1.777, -5.355], [4.615, 4.445, -5.354], [-0.0, 7.105, -5.358], [1.537, 9.768, -5.348], [-0.008, 1.776, -5.352], [1.544, 4.44, -5.351], [4.615, 6.218, -4.722], [-0.002, 8.88, -4.724], [4.612, 0.887, -4.72], [0.001, 3.553, -4.725], [1.538, 6.217, -4.724], [3.078, 8.882, -4.724], [1.537, 0.892, -4.724], [3.08, 3.552, -4.722], [4.614, 6.215, -2.832], [0.0, 8.879, -2.832], [4.614, 0.888, -2.832], [0.0, 3.552, -2.832], [1.538, 6.215, -2.832], [3.076, 8.879, -2.832], [1.538, 0.888, -2.832], [3.076, 3.552, -2.832], [6.152, 5.327, -2.209], [1.538, 7.991, -2.209], [0.0, 0.0, -2.209], [1.538, 2.664, -2.209], [3.076, 5.327, -2.209], [4.614, 7.991, -2.209], [3.076, 10.655, -2.209], [4.614, 2.664, -2.209], [6.152, 5.327, -0.315], [1.538, 7.991, -0.315], [0.0, 0.0, -0.315], [1.538, 2.664, -0.315], [3.076, 5.327, -0.315], [4.614, 7.991, -0.315], [3.076, 10.655, -0.315], [4.614, 2.664, -0.315], [4.614, 6.215, 0.315], [0.0, 8.879, 0.315], [4.614, 0.888, 0.315], [0.0, 3.552, 0.315], [1.538, 6.215, 0.315], [3.076, 8.879, 0.315], [1.538, 0.888, 0.315], [3.076, 3.552, 0.315], [4.614, 6.215, 2.203], [0.0, 8.879, 2.203], [4.614, 0.888, 2.203], [0.0, 3.552, 2.203], [1.538, 6.215, 2.203], [3.076, 8.879, 2.203], [1.538, 0.888, 2.203], [3.076, 3.552, 2.203], [3.076, 7.103, 2.826], [4.614, 9.767, 2.826], [3.076, 1.776, 2.826], [4.614, 4.44, 2.826], [0.0, 7.103, 2.826], [1.538, 9.767, 2.826], [0.0, 1.776, 2.826], [1.538, 4.44, 2.826], [3.07, 7.1, 4.727], [4.606, 9.766, 4.706], [3.073, 1.792, 4.716], [4.613, 4.427, 4.732], [0.002, 7.093, 4.711], [1.543, 9.764, 4.702], [0.008, 1.776, 4.718], [1.541, 4.444, 4.744], [4.613, 6.202, 5.339], [0.002, 8.873, 5.296], [4.605, 0.898, 5.317], [0.008, 3.546, 5.381], [1.532, 6.22, 5.402], [3.069, 8.877, 5.359], [1.554, 0.882, 5.339], [3.071, 3.56, 5.418], [6.146, 8.875, 7.151], [4.601, 0.896, 7.179], [4.614, 6.213, 7.212], [1.565, 0.85, 7.219], [0.016, 3.536, 7.278], [3.07, 8.87, 7.255], [1.52, 6.244, 7.32], [3.069, 3.563, 7.354], [6.141, 10.642, 7.715], [4.632, 7.992, 7.78], [4.62, 2.661, 7.88], [1.544, 2.596, 7.919], [3.11, 10.635, 7.887], [6.132, 5.312, 7.92], [1.5, 8.043, 7.913], [3.079, 5.387, 7.948], [5.856, 0.068, 9.537], [4.878, 7.867, 9.641], [4.952, 2.463, 9.723], [1.249, 2.096, 9.743], [3.508, 10.496, 9.771], [3.323, 5.827, 9.806], [5.865, 5.509, 9.813], [1.123, 8.287, 9.805], [3.184, 8.5, 11.135], [1.324, 10.542, 11.138], [1.473, 6.336, 11.193], [4.273, 4.245, 11.24], [3.378, 1.703, 11.328], [1.093, 3.521, 11.554], [5.9, 1.528, 12.334], [6.009, 5.249, 12.602], [2.796, 10.381, 13.05], [2.783, 7.018, 13.163], [2.805, 3.348, 13.231], [4.177, 5.214, 14.091], [4.209, 1.467, 14.089], [0.48, 10.517, 14.056], [4.206, 8.739, 14.083], [0.452, 6.95, 14.135], [0.396, 3.313, 14.185], [1.859, 5.148, 15.077], [1.88, 8.733, 15.009], [1.889, 1.561, 15.067], [4.926, 3.333, 15.934], [4.932, 6.96, 15.886], [4.968, 10.428, 15.857], [1.172, 3.355, 16.866], [1.156, 6.918, 16.865], [1.155, 10.451, 16.843], [3.516, 5.143, 16.874], [3.493, 8.703, 16.871], [3.512, 1.543, 16.872], [5.86, 5.138, 17.814], [5.86, 8.684, 17.822], [5.861, 1.58, 17.818], [2.792, 3.36, 18.664], [2.79, 6.905, 18.658], [2.788, 10.462, 18.663], [0.427, 3.362, 19.615], [0.425, 6.883, 19.608], [0.419, 10.484, 19.585], [4.233, 5.128, 19.643], [4.235, 8.681, 19.616], [4.228, 1.597, 19.64], [1.888, 5.11, 20.606], [1.856, 8.679, 20.544], [1.88, 1.604, 20.591], [4.972, 3.349, 21.453], [4.951, 6.885, 21.426], [4.931, 10.464, 21.407]]}, "structure_relaxed_in_r2scan": {"lattice_angstrom": [[6.152, 0.0, 0.0], [0.0, 10.655, 0.0], [-1.193, -3.13, 37.686]], "species": ["Pd", "Pd", "Pd", "Pd", "Pd", "Pd", "Si", "Si", "Si", "Si", "Si", "Si", "Pd", "Pd", "Pd", "Pd", "Pd", "Pd", "Pd", "Pd", "Si", "Si", "Si", "Si", "Si", "Si", "Si", "Si", "C", "C", "C", "C", "C", "C", "C", "C", "Si", "Si", "Si", "Si", "Si", "Si", "Si", "Si", "C", "C", "C", "C", "C", "C", "C", "C", "Si", "Si", "Si", "Si", "Si", "Si", "Si", "Si", "C", "C", "C", "C", "C", "C", "C", "C", "Si", "Si", "Si", "Si", "Si", "Si", "Si", "Si", "C", "C", "C", "C", "C", "C", "C", "C", "Si", "Si", "Si", "Si", "Si", "Si", "Si", "Si", "C", "C", "C", "C", "C", "C", "C", "C", "Si", "Si", "Si", "Si", "Si", "Si", "Si", "Si", "C", "C", "C", "C", "C", "C", "C", "C", "Si", "Si", "Si", "Si", "Si", "Si", "Si", "Si", "C", "C", "C", "C", "C", "C", "C", "C", "Si", "Si", "Si", "Si", "Si", "Si", "Si", "Si", "C", "C", "C", "C", "C", "C", "C", "C", "Si", "Si", "Si", "Si", "Si", "Si", "Si", "Si", "Pd", "Pd", "Pd", "Pd", "Pd", "Pd", "Si", "Si", "Si", "Si", "Si", "Pd", "Pd", "Pd", "Pd", "Pd", "Pd", "Si", "Si", "Si", "Si", "Si", "Si", "Pd", "Pd", "Pd", "Pd", "Pd", "Pd", "Si", "Si", "Si", "Si", "Si", "Si", "Pd", "Pd", "Pd", "Pd", "Pd", "Pd", "Si", "Si", "Si", "Si", "Si", "Si"], "cartesian_positions_angstrom": [[2.326, 2.933, -15.448], [2.373, 10.024, -15.376], [4.678, 1.161, -15.374], [2.287, 6.489, -15.326], [4.757, 4.678, -15.307], [4.772, 8.229, -15.299], [0.857, 1.132, -14.453], [0.936, 4.654, -14.301], [0.963, 8.355, -14.289], [3.88, 2.785, -13.54], [3.863, 10.267, -13.447], [4.68, 6.563, -13.367], [2.941, 5.078, -12.877], [1.644, 2.681, -12.775], [2.877, 8.037, -12.816], [5.404, 1.214, -12.594], [1.703, 10.479, -12.557], [5.453, 4.244, -12.57], [5.49, 8.816, -12.553], [0.754, 6.489, -12.448], [0.034, 10.651, -10.455], [3.103, 5.297, -10.476], [1.561, 7.985, -10.444], [4.678, 2.678, -10.426], [2.986, 10.648, -10.409], [4.603, 8.022, -10.395], [1.553, 2.661, -10.392], [-0.021, 5.318, -10.388], [4.586, 0.867, -9.835], [4.602, 6.234, -9.786], [3.119, 3.538, -9.786], [0.028, 8.88, -9.757], [1.561, 6.199, -9.796], [3.069, 8.891, -9.74], [0.035, 3.553, -9.714], [1.511, 0.912, -9.706], [4.603, 0.884, -7.9], [4.608, 6.226, -7.892], [3.095, 3.549, -7.89], [0.012, 8.883, -7.871], [1.545, 6.216, -7.887], [3.071, 8.886, -7.863], [0.011, 3.555, -7.848], [1.529, 0.895, -7.846], [4.618, 9.77, -7.254], [0.003, 7.103, -7.257], [3.079, 1.779, -7.246], [4.62, 4.451, -7.248], [1.557, 4.443, -7.251], [3.074, 7.108, -7.247], [6.134, 1.776, -7.239], [1.538, 9.774, -7.228], [3.076, 7.105, -5.355], [4.616, 9.77, -5.356], [3.08, 1.778, -5.353], [4.615, 4.446, -5.356], [0.001, 7.103, -5.359], [1.538, 9.769, -5.346], [-0.008, 1.776, -5.35], [1.546, 4.442, -5.356], [4.615, 6.218, -4.72], [-0.0, 8.878, -4.719], [4.612, 0.886, -4.714], [0.003, 3.554, -4.722], [1.539, 6.216, -4.72], [3.078, 8.88, -4.719], [1.537, 0.891, -4.719], [3.08, 3.553, -4.718], [4.614, 6.215, -2.832], [0.0, 8.879, -2.832], [4.614, 0.888, -2.832], [0.0, 3.552, -2.832], [1.538, 6.215, -2.832], [3.076, 8.879, -2.832], [1.538, 0.888, -2.832], [3.076, 3.552, -2.832], [6.152, 5.327, -2.209], [1.538, 7.991, -2.209], [0.0, 0.0, -2.209], [1.538, 2.664, -2.209], [3.076, 5.327, -2.209], [4.614, 7.991, -2.209], [3.076, 10.655, -2.209], [4.614, 2.664, -2.209], [6.152, 5.327, -0.315], [1.538, 7.991, -0.315], [0.0, 0.0, -0.315], [1.538, 2.664, -0.315], [3.076, 5.327, -0.315], [4.614, 7.991, -0.315], [3.076, 10.655, -0.315], [4.614, 2.664, -0.315], [4.614, 6.215, 0.315], [0.0, 8.879, 0.315], [4.614, 0.888, 0.315], [0.0, 3.552, 0.315], [1.538, 6.215, 0.315], [3.076, 8.879, 0.315], [1.538, 0.888, 0.315], [3.076, 3.552, 0.315], [4.614, 6.215, 2.203], [0.0, 8.879, 2.203], [4.614, 0.888, 2.203], [0.0, 3.552, 2.203], [1.538, 6.215, 2.203], [3.076, 8.879, 2.203], [1.538, 0.888, 2.203], [3.076, 3.552, 2.203], [3.076, 7.103, 2.826], [4.614, 9.767, 2.826], [3.076, 1.776, 2.826], [4.614, 4.44, 2.826], [0.0, 7.103, 2.826], [1.538, 9.767, 2.826], [0.0, 1.776, 2.826], [1.538, 4.44, 2.826], [3.068, 7.099, 4.73], [4.605, 9.762, 4.71], [3.072, 1.791, 4.718], [4.611, 4.426, 4.736], [0.002, 7.093, 4.713], [1.543, 9.761, 4.704], [0.009, 1.776, 4.719], [1.542, 4.444, 4.748], [4.613, 6.2, 5.337], [0.002, 8.871, 5.299], [4.605, 0.894, 5.314], [0.009, 3.545, 5.378], [1.531, 6.22, 5.399], [3.067, 8.873, 5.359], [1.553, 0.879, 5.334], [3.069, 3.557, 5.418], [6.142, 8.871, 7.158], [4.606, 0.885, 7.175], [4.613, 6.208, 7.21], [1.568, 0.845, 7.213], [0.016, 3.529, 7.278], [3.065, 8.864, 7.262], [1.52, 6.242, 7.323], [3.072, 3.553, 7.362], [6.145, 10.636, 7.716], [4.626, 7.98, 7.779], [4.625, 2.65, 7.878], [1.542, 2.584, 7.926], [3.11, 10.63, 7.882], [6.135, 5.305, 7.914], [1.492, 8.038, 7.924], [3.08, 5.379, 7.947], [5.863, 0.031, 9.546], [4.852, 7.89, 9.655], [4.942, 2.45, 9.728], [1.247, 2.084, 9.754], [3.508, 10.532, 9.767], [3.325, 5.794, 9.802], [5.883, 5.543, 9.801], [1.087, 8.287, 9.822], [3.149, 8.546, 11.14], [1.289, 10.583, 11.185], [1.496, 6.339, 11.229], [4.347, 4.252, 11.209], [3.348, 1.736, 11.314], [1.037, 3.513, 11.556], [5.851, 1.516, 12.342], [6.024, 5.251, 12.622], [2.785, 10.378, 13.041], [2.84, 7.013, 13.162], [2.818, 3.366, 13.173], [4.189, 5.193, 14.095], [4.172, 1.457, 14.104], [0.479, 10.526, 14.054], [4.208, 8.763, 14.092], [0.492, 6.954, 14.094], [0.415, 3.286, 14.188], [1.859, 5.137, 15.086], [1.877, 8.749, 15.036], [1.88, 1.56, 15.098], [4.937, 3.336, 15.95], [4.955, 6.974, 15.866], [4.966, 10.435, 15.88], [1.178, 3.377, 16.862], [1.164, 6.922, 16.844], [1.163, 10.456, 16.838], [3.527, 5.159, 16.871], [3.495, 8.69, 16.883], [3.506, 1.567, 16.883], [5.871, 5.152, 17.831], [5.869, 8.682, 17.822], [5.869, 1.59, 17.829], [2.799, 3.355, 18.653], [2.795, 6.904, 18.64], [2.795, 10.467, 18.641], [0.436, 3.364, 19.6], [0.436, 6.885, 19.6], [0.435, 10.481, 19.566], [4.227, 5.124, 19.637], [4.241, 8.68, 19.619], [4.237, 1.594, 19.647], [1.887, 5.112, 20.598], [1.865, 8.68, 20.504], [1.878, 1.607, 20.584], [4.964, 3.344, 21.421], [4.94, 6.892, 21.386], [4.941, 10.46, 21.372]]}}], "run_times": ["structure search with the learned potential PET-MAD, 2 runs (104 to 203 atoms): 485 to 1,072 s each on 16 vCPUs (AMD EPYC, Intel Xeon).", "r²SCAN relaxation in our DFT code, 2 runs (104 to 203 atoms): 111 to 128 s each on 16 vCPUs (AMD EPYC, Intel Xeon).", "r²SCAN single point in our DFT code (104 atoms): 208 s on 16 vCPUs (AMD EPYC).", "r²SCAN single point in our DFT code (203 atoms): 261 s on 16 vCPUs (AMD EPYC)."]}